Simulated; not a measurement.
{"formula": "PdCu", "space_group": "Pm-3m", "property": "relaxed structure and formation energy", "method": {"name": "r²SCAN", "program": "dft", "known_error": "On alloys and other crystals with few anions or none in our tests, it missed measured formation enthalpies by 0.05 eV per atom and volumes by 1.5% on average."}, "notes": ["A learned potential took the relaxation's first steps, and DFT finished it. No distortion of lower symmetry was looked for, except any that an order of spins or orbitals brings, so the crystal may be unstable against one.", "The hull is built from a list of measured and predicted phases of these elements, in the same method. Most of those were relaxed by a learned potential and then loosely by DFT, which in a few left the potential's cell as it was.", "In our tests the cohesive energies of 22 transition metals missed by 0.4 eV per atom on average, and a compound carries its elements' errors in proportion.", "The states at the Fermi level are averaged over about 0.1 eV.", "The formation energy is relative to fcc Pd (ferromagnetic in r²SCAN, unlike the real metal; the moments lower it by about 10 meV per atom) and fcc Cu."], "values": {"formation_energy_eV_per_atom": -0.124, "energy_above_hull_meV_per_atom": 0, "cohesive_energy_eV_per_atom": 4.12, "band_gap_eV": 0.0, "states_at_fermi_level_per_eV_per_atom": 0.55, "unenhanced_sommerfeld_coefficient_mJ_per_K2_per_mol_of_atoms": 1.31, "density_g_per_cm3": 10.67, "volume_Å3_per_atom": 13.23, "magnetic_order": "none", "dimensions_of_bonding": 3, "is_polar": false, "nearest_neighbours_Å": {"Pd–Cu": 2.58}, "neighbours": {"Pd": "8 Cu at 2.58 Å and 6 Pd at 2.98 Å", "Cu": "8 Pd at 2.58 Å and 6 Cu at 2.98 Å"}, "lowest_mixture_of_other_formulas": [{"formula": "Pd3Cu4", "space_group": "R-3", "share_of_atoms": 0.7, "formation_energy_eV_per_atom": -0.121, "structure_is_from": "Alexandria"}, {"formula": "Pd2Cu", "space_group": "I4/mmm", "share_of_atoms": 0.3, "formation_energy_eV_per_atom": -0.081, "structure_is_from": "Alexandria"}], "energy_above_that_mixture_meV_per_atom": -15}, "measured": ["Measured at an unlisted temperature: a = 2.988 Å (Wyckoff, Crystal Structures, volume 1, 1963; COD 9008813). The relaxed volume is 0.8% smaller.", "The measured enthalpy of formation is −0.131 eV per atom, taken here to be of the form with space group Pm-3m (quoted by Nepal et al., arXiv:2007.11150, 2020).", "The measured resistivity is 5.48 μΩ cm, with traces of the disordered fcc phase, at an unstated temperature, by measuring electrical resistance, on a polycrystal (Novikova et al., 2021).", "A measured enthalpy of formation is usually for about 298 K, and from the elements in their standard states. It includes zero-point motion and the heat that the compound and its elements take up from 0 K, which a calculated formation energy leaves out.", "Measured: formation enthalpy -25.3 kJ/mol.", "Measured: formation enthalpy -25.3 kJ/mol, or -0.131 eV/atom.", "Measured: volume 13.34 Å³/atom (diffraction)."], "structure": {"cell": {"a": 2.98}, "sites": [["Pd", "1a", 0, 0, 0], ["Cu", "1b", 0.5, 0.5, 0.5]], "relaxed_in": "r²SCAN", "before_relaxation": {"source": "a measured one from the Crystallography Open Database", "space_group": "Pm-3m", "cell": {"a": 2.988}, "sites": [["Pd", "1a", 0, 0, 0], ["Cu", "1b", 0.5, 0.5, 0.5]]}}, "notes_on_the_results": {"notes": ["Learned potentials relaxed some other structures of this formula and put them higher, and DFT didn't calculate them, so one may still be lower. The nearest are in space groups R-3m and P-6m2, and are estimated to lie about 40 and 55 meV per atom higher.", "The relaxed crystal is itself among the listed phases, one from the Materials Project, and the Materials Project or the COD lists a sample in its space group.", "No lower state came from starting with parallel spins."]}, "run_times": {"relaxation_and_ground_state": ["r²SCAN single point, 4 runs (2 atoms): from 1 s (2,048 k-points, light settings) to 7 s (2,048 k-points, spin-polarised, light settings) on 4 vCPUs (Intel Xeon), summing to 13 s.", "r²SCAN relaxation, 2 runs (2 atoms, 3 steps): 5 s (3,456 k-points) and 10 s (8,788 k-points) on 4 vCPUs (Intel Xeon).", "r²SCAN single point with band energies (2 atoms, 13×13×13 k-mesh, bands at 288 k-points): 3 s on 4 vCPUs (Intel Xeon).", "Together these used 2.1 vCPU-minutes."]}}